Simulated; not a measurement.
{"formula": "La2Pd4Al3Ge", "space_group": "P-4m2", "property": "orbital make-up of the electronic states", "method": {"name": "r²SCAN, with Löwdin's projections of the states", "program": "our DFT code", "known_error": "In our tests on 61 crystals, our DFT code and VASP agreed within 0.05 eV on a centre and 1 point on a share nine times in ten, but another choice of orbitals often changes a share by 10 to 60% of itself, and typically moves a centre by 0.1 eV, or by 0.3 for an early metal's d and 0.7 for a metal's p."}, "notes": ["Our DFT code projects the states on free atoms' orbitals, made orthogonal by Löwdin's method, and our own script averages over energy, so counts and shares are approximate.", "A shell's centre is the mean energy of the middle 80% of its filled states, over all its element's atoms, and its marks are the means around their 10% and 90% points. Its count includes its share of the bonds, so a formally empty shell has one too.", "Energies are from the Fermi level, and states are counted down to −12 eV, or −17 for La 5d, Al 3p, Ge 4s and Ge 4p. A shell may have gaps between its marks, so its centre is a mean and needn't be a level. Weight in a distant band can pull a mark far out, and the centre too.", "Densities of states are of both spins, and are converged to about 5%, except beside narrow peaks and in dips. Those at the Fermi level are averaged over about 0.1 eV, so beside a steep edge they take in its tail.", "The rest of the states lies in shells that aren't named, such as most elements' outer s, or in no orbital, as between the atoms. Most metals' empty p shells aren't projected on, so their neighbours' counts and shares take in part of that weight.", "The d shell of La is wide enough to take in part of the neighbours' states, so its weight in the filled states and at the Fermi level can be too high.", "The f shell of La is empty in the free atom, so its count is mixed in from other states, and its weight in the filled states and at the Fermi level depends much on the projection."], "structure": {"cell": {"a": 4.417, "c": 10.071}, "sites": [["La", "2g", 0, 0.5, 0.2534], ["Pd", "1a", 0, 0, 0], ["Pd", "1b", 0.5, 0.5, 0], ["Pd", "2g", 0, 0.5, 0.6284], ["Al", "1c", 0.5, 0.5, 0.5], ["Al", "2g", 0, 0.5, 0.8794], ["Ge", "1d", 0, 0, 0.5]], "relaxed_in": "r²SCAN", "starting_structure": "a calculated one from the Alexandria database"}, "values": {"filled_shells": {"La 5d": {"electrons_per_atom": 2.1, "centre_eV": -2.41, "lower_mark_eV": -6.1, "upper_mark_eV": -0.3}, "La 4f": {"electrons_per_atom": 0.2, "centre_eV": -1.91, "lower_mark_eV": -4.8, "upper_mark_eV": -0.2}, "Pd 4d": {"electrons_per_atom": 9.3, "centre_eV": -3.66, "lower_mark_eV": -4.9, "upper_mark_eV": -2.4}, "Al 3p": {"electrons_per_atom": 2.0, "centre_eV": -2.65, "lower_mark_eV": -5.5, "upper_mark_eV": -0.3}, "Ge 4s": {"electrons_per_atom": 1.4, "centre_eV": -8.8, "lower_mark_eV": -9.9, "upper_mark_eV": -3.0}, "Ge 4p": {"electrons_per_atom": 2.8, "centre_eV": -3.06, "lower_mark_eV": -5.9, "upper_mark_eV": -0.6}}, "states_at_the_fermi_level_per_eV_per_atom": 0.61, "mean_states_per_eV_per_atom_in_ranges_from_the_fermi_level": {"−1.5 to 0 eV": 0.51, "−0.3 to 0 eV": 0.55, "0 to 0.3 eV": 0.59, "0 to 1.5 eV": 0.5}, "shares_at_the_fermi_level_percent": {"Al 3p": 36, "La 5d": 30, "Pd 4d": 14, "Ge 4p": 6, "La 4f": 3, "the rest": 11}, "states_at_the_fermi_level_per_eV_per_atom_of_its_element": {"La 5d": 0.91, "La 4f": 0.087, "Pd 4d": 0.22, "Al 3p": 0.72, "Ge 4s": 0.022, "Ge 4p": 0.35}}, "ground_state": {"method": "r²SCAN", "program": "our DFT code", "energy_above_hull_meV_per_atom": 52, "magnetic_order": "none"}, "notes_on_the_results": {"notes": ["Within 1.5 eV of the Fermi level the density of states, per eV and atom and averaged over about 0.1 eV, is highest (0.62) at +0.45 eV. Within 1.5 eV of the Fermi level it is lowest (0.33) at −1.35 eV."]}, "run_times": {"this_property": ["Our DFT code, r²SCAN single point with density of states (10 atoms, 256 k-points, 1,575-point k-mesh for the density of states): 35 s on 16 vCPUs (AMD EPYC)."]}}